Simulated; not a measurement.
{"material": "amorphous Co₄₄Fe₃₆P₂₀", "nominal_atomic_percent": {"Co": 44.0, "Fe": 36.0, "P": 20.0}, "how_its_cells_were_made": "The learned potential PET-OMat-S 1.0 cooled 4 melts of about 100 atoms (starting temperature 1600 to 1700 K) at 17 to 19 K/ps, with its pressure corrected to DFT's, to 45% of their starting temperature, and then to 300 K in a few ps. VASP, in r²SCAN at one k-point, with collinear spin from a ferromagnetic start, then relaxed each glass's atoms and volume at 0 K. So fast a quench leaves more disorder than a real glass has, and the composition may really crystallise or unmix.", "cell": "Number 2 of 4. One cell's values scatter about the glass's.", "atoms_in_the_cell": {"Co": 44, "Fe": 36, "P": 20}, "structure": {"method": "A learned potential's quench, relaxed in r²SCAN by VASP.", "cubic_cell_side_angstrom": 10.428, "positions_angstrom": {"Co": [[5.47, 1.93, 2.02], [0.69, 8.28, 1.33], [7.26, 0.82, 5.93], [3.14, 4.05, 6.94], [10.02, 7.97, 9.43], [1.27, 7.93, 7.65], [7.41, 0.73, 3.39], [0.27, 6.04, 2.83], [7.67, 2.54, 8.16], [3.74, 3.29, 1.14], [1.52, 9.77, 3.22], [4.74, 7.71, 1.89], [9.53, 1.63, 1.39], [4.75, 5.03, 9.92], [7.15, 4.47, 9.94], [0.86, 2.07, 6.04], [0.41, 4.01, 4.49], [7.15, 0.4, 0.96], [2.28, 5.62, 9.11], [6.49, 6.78, 0.31], [10.43, 3.84, 1.79], [8.43, 5.38, 1.39], [5.02, 5.48, 5.81], [2.22, 4.33, 2.64], [5.99, 7.52, 4.41], [10.37, 5.66, 8.24], [4.72, 1.05, 4.32], [8.38, 6.79, 3.62], [6.2, 6.51, 8.17], [5.53, 9.2, 0.17], [5.0, 2.74, 5.86], [0.37, 6.48, 5.38], [9.73, 3.48, 7.05], [4.44, 5.79, 3.22], [8.86, 5.16, 5.58], [10.31, 8.19, 3.71], [7.0, 8.8, 2.38], [8.98, 9.7, 7.48], [1.17, 9.86, 9.83], [3.98, 9.21, 3.65], [7.71, 3.04, 1.9], [4.45, 3.55, 3.53], [4.23, 7.81, 6.96], [1.47, 2.06, 0.46]], "Fe": [[8.82, 7.23, 7.27], [10.02, 1.43, 8.94], [2.67, 2.88, 4.77], [5.06, 10.4, 6.8], [5.83, 2.56, 10.13], [7.62, 8.42, 9.32], [6.86, 8.64, 6.69], [3.55, 3.01, 9.2], [3.97, 0.86, 0.16], [9.32, 10.01, 2.59], [4.18, 7.36, 9.72], [1.98, 8.36, 5.23], [3.0, 9.12, 1.18], [3.04, 1.33, 2.56], [3.37, 9.56, 8.91], [2.26, 7.32, 3.04], [9.21, 10.02, 10.38], [8.05, 4.92, 7.83], [7.25, 3.47, 6.0], [7.07, 0.27, 8.71], [2.51, 5.35, 4.73], [6.81, 4.85, 3.97], [10.05, 0.21, 4.93], [8.98, 2.4, 4.36], [1.22, 3.33, 8.47], [0.27, 6.04, 0.39], [5.74, 4.5, 1.57], [8.21, 8.98, 4.7], [0.95, 10.42, 7.26], [8.84, 7.74, 1.36], [5.63, 4.12, 7.86], [0.76, 1.87, 3.27], [2.44, 0.48, 4.96], [3.13, 6.05, 1.1], [9.62, 3.84, 9.91], [3.2, 1.57, 7.06]], "P": [[5.46, 1.87, 7.91], [1.11, 4.74, 6.56], [4.02, 5.84, 7.84], [6.44, 2.62, 3.95], [10.23, 8.57, 5.98], [1.74, 4.19, 0.28], [6.57, 6.55, 2.47], [7.07, 6.36, 5.94], [6.01, 9.68, 4.77], [8.09, 2.01, 10.23], [0.83, 0.21, 1.41], [2.09, 1.2, 8.99], [3.87, 7.25, 4.81], [5.52, 8.83, 8.47], [9.01, 4.59, 3.38], [1.87, 7.7, 9.88], [8.52, 6.29, 9.68], [2.98, 9.57, 6.72], [5.03, 10.25, 2.03], [9.15, 1.41, 6.79]]}}, "density": {"method": "The volume that VASP's r²SCAN gave after the learned potential's quench.", "known_error": "Against 31 measured amorphous metals it was 3% high on average, and its root-mean-square error in a change was 9%.", "g_per_cm3": 7.65}}